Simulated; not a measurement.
{"formula": "Sr6HfO8", "space_group": "Fm-3m", "property": "dielectric response", "method": {"name": "r²SCAN perturbation theory, at 0 K", "program": "dft", "known_error": "In our tests against measurements, in r²SCAN, electronic permittivities under 5, in transition metals' compounds, were typically 10% off (4 crystals), and static ones under 20 were 4% off (85, mostly measured at room temperature)."}, "notes": ["The indices and the reflectance, at normal incidence, hold well below the gap and above the vibrations, and the polarisability is by Clausius and Mossotti's relation.", "Tensors have x along a and y in the plane of a and b, and a Born tensor is that of the atom at its site's listed position, with a row for each direction of the field. An element's sites are numbered in the structure's order.", "The listed frequencies are harmonic, at Γ and transverse, with each degenerate set given once. Stability away from Γ wasn't calculated.", "The values leave out spin–orbit coupling.", "The remaining notes are on the crystal's structure and ground state.", "The gap in r²SCAN is typically 20 to 30% too narrow, by our tests."], "structure": {"cell": {"a": 10.133}, "sites": [["Sr", "24d", 0, 0.25, 0.25], ["Hf", "4a", 0, 0, 0], ["O", "8c", 0.25, 0.25, 0.25], ["O", "24e", 0.2098, 0, 0]], "relaxed_in": "r²SCAN", "starting_structure": "a calculated one, made by putting other elements into a structure from the Materials Project or the Crystallography Open Database and relaxing it with the learned potential PET-OMat"}, "values": {"static_permittivity": 13.4, "electronic_permittivity": 3.36, "ionic_permittivity": 9.99, "refractive_index": 1.83, "principal_refractive_indices": [1.834, 1.834, 1.834], "birefringence": 0.0, "reflectance_below_the_gap": 0.087, "electronic_polarisability_Å3_per_formula_unit": 27.4, "static_permittivity_tensor": [[13.4, 0, 0], [0, 13.4, 0], [0, 0, 13.4]], "electronic_permittivity_tensor": [[3.36, 0, 0], [0, 3.36, 0], [0, 0, 3.36]], "born_charges_e": [{"site": "Sr", "mean": 2.42, "tensor": [[2.48, 0, 0], [0, 2.38, 0.69], [0, 0.69, 2.38]]}, {"site": "Hf", "mean": 4.44}, {"site": "O1", "mean": -2.37}, {"site": "O2", "mean": -2.36, "tensor": [[-2.75, 0, 0], [0, -2.17, 0], [0, 0, -2.17]]}], "infrared_active_frequencies_cm-1": [117, 175, 205, 275, 314, 394], "permittivity_that_each_adds": [0.06, 0.7, 3.66, 4.14, 1.34, 0.09], "other_optical_frequencies_cm-1": [70, 127, 128, 247, 274, 279, 329, 412, 461, 581], "highest_polar_longitudinal_frequency_cm-1": 515}, "ground_state": {"method": "r²SCAN", "program": "dft", "energy_above_hull_meV_per_atom": 24, "magnetic_order": "none"}, "notes_on_the_results": {"notes": ["Of the 9.99 that the ions add to the mean permittivity, 4.14 comes from the vibration at 275 cm⁻¹ (kinetic energy 84% O and 11% Sr), 3.66 from that at 205 cm⁻¹ (74% Sr and 19% O) and 1.34 from that at 314 cm⁻¹ (73% O and 17% Hf). The lowest vibration that adds 0.1 or more is at 175 cm⁻¹ (94% Sr), and adds 0.70. The polar vibrations' mean frequency, weighted by what each adds and taken over inverse squares, is 235 cm⁻¹.", "The lowest optical vibration's kinetic energy is 99% Sr, and the highest one's 100% O.", "The structure's symmetry forbids piezoelectricity."]}, "run_times": {"this_property": ["r²SCAN DFPT Γ-point phonons, permittivity and Born charges with their ground state (15 atoms, 4×4×4 k-mesh): 4.6 min on 16 vCPUs (Intel Xeon)."]}}